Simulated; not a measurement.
{"formula": "Zr2RuPtBi2", "space_group": "I-42d", "property": "spin–orbit splittings at the band edges", "method": {"name": "r²SCAN with spin–orbit coupling", "program": "dft", "known_error": "In our tests on 11 semiconductors with no atom heavier than tellurium, r²SCAN's split-off energies were typically 5% under the measured ones (in Carrier and Wei, arXiv:cond-mat/0403409), while its gaps are usually too narrow, and its spin splittings have had only one test against measurement (Sakano et al., arXiv:1205.3005)."}, "notes": ["The bands, and so the gap, were made self-consistent with spin–orbit coupling, with no atom moved."], "caution": "The crystal's structure or ground state is in some doubt; see the notes after the results.", "values": {"r²SCAN_gap_without_the_coupling_eV": 0.88, "r²SCAN_gap_with_the_coupling_eV": 0.8, "valence_top_at": "Γ", "conduction_bottom_at": "Γ", "valence_spin_splitting_meV": 0, "valence_spin_splitting_coefficient_α_eV_Å": "under 0.05", "conduction_spin_splitting_meV": 0, "conduction_spin_splitting_coefficient_α_eV_Å": "under 0.05"}, "structure": {"cell": {"a": 6.461, "c": 12.878}, "sites": [["Zr", "8d", 0.2462, 0.25, 0.125], ["Ru", "4a", 0, 0, 0], ["Pt", "4b", 0, 0, 0.5], ["Bi", "8d", 0.7591, 0.25, 0.125]], "relaxed_in": "r²SCAN", "starting_structure": "a calculated one from the Open Quantum Materials Database"}, "ground_state": {"method": "r²SCAN", "program": "dft", "energy_above_hull_meV_per_atom": 0, "magnetic_order": "none"}, "notes_on_the_results": {"notes": ["Without the coupling, the valence edge at Γ has three levels within 17 meV. With it, the second pair of levels there lies 9.5 meV lower than the first, and the third 394 meV lower. The closest fit to one threefold level has a split-off energy of 389 meV. That doesn't count as a value, since without the coupling another level lies 485 meV lower, and the coupling here may be strong enough to mingle the two.", "Without the coupling, the conduction edge isn't a threefold level that lies clear of the other bands, so it gets no split-off energy.", "Spins at the valence edge: the band's two branches lie within 1 meV of each other. Near Γ they have no splitting that is linear in k, or one with a coefficient under 0.05 eV Å. The fit gives about 0.041, which is too small to be resolved here.", "Spins at the conduction edge: the band's two branches lie within 1 meV of each other. Near Γ they have no splitting that is linear in k, or one with a coefficient under 0.05 eV Å. The fit gives about 0.026, which is too small to be resolved here.", "The remaining notes are on the crystal's structure and ground state.", "Spin–orbit coupling narrows the gap in r²SCAN little, if at all. In our tests on such compounds of Pb, Bi or Po, that gap was typically 20 to 30% narrower than HSE06's, which may itself be too wide."]}, "run_times": {"this_property": ["r²SCAN+SOC single point with band energies (12 atoms, 75 k-points, with a search for the band edges over many further k-points): 59 s on 16 vCPUs (AMD EPYC)."]}}